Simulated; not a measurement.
{"formula": "Ba2CuMnAl2F14", "space_group": "C2/c", "property": "magnetic ground state among collinear orders", "method": {"name": "r²SCAN+U (U = 1.7 eV on Mn)", "program": "dft", "known_error": "On oxides and halides with a U in our tests, it told rightly whether a magnet has a net moment or is an antiferromagnet in 158 of 184, missed measured ordered moments by 0.3 μB on average, and gave an order to 10 of 11 that really have none. Its competing phases and elements may have used any of our builds. Put on one zero, their energies agreed within 0.13 meV per atom in nine of ten, but about one magnetic run in fifty ended in another state."}, "notes": ["The moments are spins alone, and a site's is that within a sphere whose radius is about 0.4 of its atom's shortest bond.", "A label such as F2 counts that element's sites, in the structure's order."], "caution": "Some of these results are doubtful; see the notes after them.", "values": {"magnetic_order": "ferrimagnetic", "kind_of_order_is_decided_in_this_method": false, "net_moment_μB_per_formula_unit": 4.0, "magnetisation_T": 0.18, "site_moments_μB": {"Cu": -0.77, "Mn": 4.28, "F2": -0.04, "F3": -0.04}, "list_of_orders": [{"order": "spins opposed in all of the Cu–Mn pairs at 3.60 Å, none of the Cu–Cu pairs at 5.18 Å and all at 7.32 Å", "energy_meV_per_magnetic_atom": -15.2}, {"order": "spins opposed in all of the Cu–Mn pairs at 3.60 Å, all of the Cu–Cu pairs at 5.18 Å and half at 7.32 Å", "energy_meV_per_magnetic_atom": -15.2}, {"order": "the ground state's order (spins opposed in all of the Cu–Mn pairs at 3.60 Å, none of the Cu–Cu pairs at 5.18 Å and none at 7.32 Å)", "energy_meV_per_magnetic_atom": -15.2}, {"order": "parallel spins", "energy_meV_per_magnetic_atom": 0}]}, "structure": {"cell": {"a": 13.67, "b": 5.186, "c": 14.303, "beta": 91.98}, "sites": [["Ba", "8f", 0.1895, 0.4424, 0.1204], ["Cu", "4a", 0, 0, 0], ["Mn", "4e", 0, 0.9279, 0.25], ["Al", "8f", 0.1185, 0.4865, 0.3743], ["F", "8f", 0.0036, 0.4226, 0.6567], ["F", "8f", 0.0567, 0.0475, 0.1211], ["F", "8f", 0.0821, 0.3027, 0.4757], ["F", "8f", 0.116, 0.2131, 0.2965], ["F", "8f", 0.131, 0.2329, 0.9518], ["F", "8f", 0.1581, 0.3029, 0.7797], ["F", "8f", 0.244, 0.4225, 0.4063]], "relaxed_in": "r²SCAN+U (U = 1.7 eV on Mn)", "starting_structure": "a calculated one from the Materials Project"}, "ground_state": {"method": "r²SCAN+U", "program": "dft", "energy_above_hull_meV_per_atom": 0}, "notes_on_the_results": {"notes": ["By their coarse meshes of k-points, the list's energies can be several meV off.", "The magnetic order is undecided, since the lowest states are too close to rank with confidence. One of them has opposed spins and no net moment, and the values are for another. Spins are opposed in all of the Cu–Mn pairs at 3.60 Å and in none of the Cu–Cu pairs at 5.19 Å.", "This is the lowest state found from 15 collinear starts. The list's distances and energies, per Cu or Mn atom, are from rougher runs with fewer k-points, on the structure relaxed from parallel spins. With the two compared states relaxed and with the full k-points, this state lies 16.0 meV per Cu or Mn atom below parallel spins. The list leaves out further states, from −11.4 up.", "The crystal has moments on Cu, which has no U, and in our tests on such compounds the gap in r²SCAN+U was typically a third of HSE06's."]}}